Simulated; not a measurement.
{"formula": "In3WO7", "space_group": "P1", "property": "refractive index and optical absorption", "method": {"name": "r²SCAN+U by independent particles, moved to HSE06's gap, without excitons, local fields, phonons or spin–orbit coupling", "program": "dft", "known_error": "We have no test on magnets, and in our tests on 54 other crystals with direct gaps over 1.2 eV, it missed the refractive index measured below the gap by 3% on average."}, "notes": ["In a magnet one shift for all transitions is crude, and those within an ion's own shell, which colour many such crystals, are missing. If p, d or f levels of W form a band edge, spin–orbit coupling mixes them, which can brighten a weak or forbidden transition, though not one that parity forbids, and can shrink the spread between polarisations.", "Spin–orbit coupling, which is left out, may change the gap and this spectrum.", "The onsets share the error of HSE06's gap. In our one test on a magnet of a 4d or 5d metal HSE06's gap was about 2 eV wider than the measured one, and in 44 magnetic insulators of 3d metals it missed by 0.7 eV on average.", "The remaining notes are on the crystal's structure and ground state.", "The gap in r²SCAN+U may be too narrow, but a U on Mo or W can also open a gap in a crystal that is really a metal.", "The magnetic orders were compared without spin–orbit coupling, which is strong on W, and can change which is lowest.", "r²SCAN+U can choose the wrong magnetic order, or give one to a crystal that really has none.", "A U can give moments to a compound with one d electron that really has none, as it does the metal SrVO₃, and VO₂, whose ions really pair.", "With a U, an order of the d orbitals can distort a crystal far more than it really does."], "caution": "Some of these results are doubtful; see the notes after them.", "structure": {"cell": {"a": 6.184, "b": 6.353, "c": 7.195, "alpha": 89.95, "beta": 89.95, "gamma": 71.29}, "sites": [["In", "1a", 0, 0, 0], ["In", "1a", 0.0063, 0.9527, 0.5007], ["In", "1a", 0.4748, 0.4747, 0.4954], ["In", "1a", 0.4873, 0.9997, 0.7533], ["In", "1a", 0.5186, 0.9523, 0.2532], ["In", "1a", 0.533, 0.4777, 0.9956], ["W", "1a", 0.0085, 0.4732, 0.2528], ["W", "1a", 0.9991, 0.4798, 0.7546], ["O", "1a", 0.0575, 0.5689, 0.504], ["O", "1a", 0.0982, 0.1348, 0.7257], ["O", "1a", 0.1148, 0.1471, 0.2858], ["O", "1a", 0.3088, 0.4659, 0.2163], ["O", "1a", 0.3187, 0.4138, 0.7788], ["O", "1a", 0.3815, 0.822, 0.5091], ["O", "1a", 0.3844, 0.833, 0.9956], ["O", "1a", 0.6211, 0.1199, 0.4961], ["O", "1a", 0.6229, 0.1298, 0.0088], ["O", "1a", 0.6873, 0.5438, 0.2772], ["O", "1a", 0.6984, 0.4889, 0.7163], ["O", "1a", 0.8934, 0.8081, 0.7832], ["O", "1a", 0.9102, 0.8202, 0.2273], ["O", "1a", 0.9484, 0.3756, 0.0044]], "relaxed_in": "r²SCAN+U (U = 3 eV on W)", "starting_structure": "a calculated one from the Alexandria database"}, "values": {"refractive_index_at_long_wavelengths": 2.3, "electronic_permittivity": 5.28, "refractive_index_at_589_nm": 2.42, "refractive_index_at_589_nm_by_polarisation": {"at 22° from c": 2.36, "at 25° from b": 2.38, "at 6° from a": 2.51}, "birefringence_at_long_wavelengths": 0.083, "birefringence_at_589_nm": 0.152, "abbe_number": null, "onset_of_direct_absorption_at_1_per_μm_eV": 1.48, "onset_above_band_gap_eV": 0.41, "onset_of_direct_absorption_at_10_per_μm_eV": 3.56, "direct_absorption_at_589_nm_per_μm": 2.2, "efficiency_of_an_ideal_solar_cell_0.5_μm_thick_by_direct_absorption_percent": 20.2}, "ground_state": {"method": "r²SCAN+U", "program": "dft", "energy_above_hull_meV_per_atom": 81, "magnetic_order": "antiferromagnetic"}, "notes_on_the_results": {"notes": ["Every transition is moved up by 0.03 eV, which makes the least direct gap 1.08 eV, as in HSE06. That is also its band gap, to within 0.02 eV.", "The transition across r²SCAN+U's least direct gap is forbidden or nearly so: its Kane energy 2|p|²/m is under 0.01 eV. The first transition at that point whose mean Kane energy is 1 eV or more lies 1.95 eV higher.", "Direct absorption that is under 1 per μm, but can still matter in a thick piece, begins at the least direct gap of 1.08 eV.", "Some polarisation reaches 1 per μm at 1.44 eV, and at 1.54 eV all of them do, a spread of 0.10 eV. The first polarisation lies perpendicular to the ac plane and the last at 5° from a, 87° apart.", "Up to 8 eV, the mean ε₂, smoothed by 0.1 eV, has peaks of 0.79 at 2.3 eV and 5.3 at 4.8 eV.", "Light of 589 nm lies above the direct gap, so the index there is the real part of a complex one, which we haven't tested and which can change fast with the wavelength. The mean index rises by 0.0149 from 656 to 486 nm, for an Abbe number of 95.6, which doesn't count, since the crystal absorbs at or near those wavelengths.", "Sunlight (AM1.5G) offers 44.9 mA/cm² above the band gap of 1.07 eV, of which a film 500 nm thick on a mirror, with no reflection at its front, absorbs 28.6. With only the radiative loss of a perfect absorber with that gap, a film's efficiency would be 20.2%.", "HSE06 can hold up moments and open a false gap in a compound of a 4d or 5d metal that is really a metal, as many ruthenates and molybdates are.", "The remaining notes are on the crystal's structure and ground state.", "The crystal's structure is within 0.1 Å of space group P2_1.", "The crystal's relaxation began in space group C222_1 with 22 atoms in the primitive cell, and didn't keep that symmetry."]}, "run_times": {"this_property": ["HSE06 single point with band energies, 2 runs (44 atoms, 18 k-points, bands at 7 k-points, spin-polarised): 2.3 to 2.5 min each on 32 vCPUs (AMD EPYC).", "PBEsol+U single point, 2 runs (44 atoms, 6 k-points, spin-polarised): 24 to 35 s each on 4 vCPUs (AMD EPYC).", "PBEsol+U search for the lowest filling of the orbitals (44 atoms, 6 k-points, spin-polarised, light settings): 4.4 min on 4 vCPUs (AMD EPYC).", "r²SCAN+U single point with independent-particle optics (44 atoms, 192 k-points, 48-point k-mesh for the optics, 330 bands, k·p interpolation between the k-points, spin-polarised): 8.0 min on 16 vCPUs (AMD EPYC).", "r²SCAN+U single point with independent-particle optics (44 atoms, 192 k-points, 1 k-point for the optics, 75 empty bands, spin-polarised): 34 min on 16 vCPUs (AMD EPYC).", "Together these used 14 vCPU-hours."]}}